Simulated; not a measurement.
{"formula": "KNaAl2O(AsO4)2", "space_group": "Pnma", "property": "lattice thermal conductivity", "of": {"temperature_K": 600}, "method": {"name": "the phonons' Boltzmann equation with three-phonon, four-phonon and isotope scattering, and wave-like tunnelling between branches, on forces from r²SCAN", "program": "The DFT code, phono3py 4.13 and FourPhonon 1.3, with our own scripts for the force constants", "known_error": "In our tests near 300 K, some in PBEsol, crystals that were too anharmonic for this method or had imaginary modes came out at 0.3 to 4 times the measured value."}, "notes": ["An element's sites are numbered in the order in which the structure lists them.", "Wavevectors q are in the reciprocal axes of the conventional cell.", "The remaining notes are on the crystal's structure and ground state.", "The gap in r²SCAN is typically 20 to 30% too narrow, by our tests."], "caution": "Some of these results are doubtful; see the notes after them.", "structure": {"cell": {"a": 8.256, "b": 5.515, "c": 16.95}, "sites": [["K", "4c", 0.0497, 0.25, 0.231], ["Na", "4c", 0.0797, 0.25, 0.6337], ["Al", "4a", 0, 0, 0], ["Al", "4c", 0.2187, 0.25, 0.4399], ["As", "4c", 0.1908, 0.25, 0.8516], ["As", "4c", 0.3306, 0.25, 0.0591], ["O", "4c", 0.0146, 0.25, 0.4824], ["O", "4c", 0.0424, 0.25, 0.924], ["O", "4c", 0.0996, 0.25, 0.7656], ["O", "4c", 0.3345, 0.25, 0.1559], ["O", "4c", 0.4425, 0.25, 0.4359], ["O", "8d", 0.188, 0.5037, 0.3666], ["O", "8d", 0.2282, -0.0012, 0.0258]], "relaxed_in": "r²SCAN", "starting_structure": "a measured one from the Crystallography Open Database"}, "values": {"conductivity_W_per_m_K": null}, "ground_state": {"method": "r²SCAN", "program": "dft", "energy_above_hull_meV_per_atom": 9, "magnetic_order": "none"}, "notes_on_the_results": {"notes": ["The conductivity isn't settled, since the calculation gives its phonons a mean width of 14.8% of their frequencies, which is too wide for the method, whose limit is 8%. That width may be the method's error, since the crystal has stiff bonds, with phonons up to 969 cm⁻¹, and where such bonds swing, as in a molecular ion, this method can overstate four-phonon scattering. Without four-phonon scattering, whose calculated rates are unsure once they are so high, the mean width would be 6.8%. The fitted force constants give no imaginary phonon.", "The solution itself came to 1.02 W/(m K), as a mean over directions. That and the figures below may be far off, and count as no values. In our tests, crystals that were too anharmonic mostly came out at 0.4 to 0.9 times their measured conductivities, but CuI at 4 times. The force constants were fitted to the forces in 36 randomly displaced supercells, with Born charges found by perturbation theory with r²SCAN.", "By direction, the solution came to 0.93 W/(m K) along a, 1.36 along b and 0.77 along c.", "The heat capacity is 2.90 MJ/(m³ K). In displacements as large as classical thermal motion's, the cubic forces are 21% of the harmonic ones. The strongest bonds set that figure, which says little of a loosely held atom. Over all the modes, most of which carry little heat, the phonons' widths are on average 14.8% of their frequencies, and would be 6.8% without four-phonon scattering. Four-phonon collisions make 25% of the scattering of those that carry the heat.", "Half of the heat is carried by phonons below 286 cm⁻¹, and nine tenths below 636, in a spectrum that reaches 969. Half is carried by free paths of over 0.48 nm, in modes that hold 5.0% of the heat capacity. Half is carried by phonons that are faster than 1.9 km/s, and half by those that live longer than 0.27 ps. These medians follow whichever modes still carry the heat, so more scattering can raise them.", "By frequency, in steps of 100 cm⁻¹ from zero, the shares of the heat are 29, 13, 9, 13, 11, 13, 4 and 4%, with 4% above 800. By branch, counted from the lowest at each wavevector, the first 6 carry 10, 9, 2, 2, 1 and 0%, and the other 174 together 75%.", "These are the 8 modes with the largest shares of the heat on this mesh of 45 wavevectors, each with its number of equivalent wavevectors, its frequency, speed and lifetime, and their joint share: branch 1 at q = (0, 0, 1/3), ×2, 18 cm⁻¹, 2.7 km/s, 6.5 ps, 4.0%; branch 2 at q = (0, 1/5, 0), ×2, 36 cm⁻¹, 3.2 km/s, 1.7 ps, 3.6%; branch 1 at q = (1/3, 0, 1/3), ×4, 42 cm⁻¹, 2.0 km/s, 1.8 ps, 2.7%; branch 2 at q = (0, 0, 1/3), ×2, 19 cm⁻¹, 2.8 km/s, 4.2 ps, 2.7%; branch 1 at q = (1/3, 0, 0), ×2, 38 cm⁻¹, 2.4 km/s, 1.8 ps, 2.5%; branch 98 at q = (1/3, 2/5, 1/3), ×8, 384 cm⁻¹, 3.9 km/s, 0.39 ps, 2.2%; branch 98 at q = (1/3, 2/5, 0), ×4, 384 cm⁻¹, 4.0 km/s, 0.41 ps, 1.3%; branch 3 at q = (0, 1/5, 1/3), ×4, 53 cm⁻¹, 3.1 km/s, 0.41 ps, 1.3%. The modes nearest Γ also stand for the longer waves that the mesh misses, so their shares, and those of the lowest frequencies, depend on the mesh. The four-phonon rates are sampled at random, so the lifetime and share of a mode that is scattered mostly that way can be far off.", "It would be 20% higher without four-phonon scattering, 2% higher with one isotope of each element, and the same by relaxation times, which treat every collision as resisting the flow. Tunnelling between modes gives 75% of it, or 0.76 W/(m K), which is left out of the shares of the heat above. In grains of 100 nm, whose walls scatter every phonon, it is 1.01 W/(m K), or 99% as much. That includes 0.76 W/(m K) of tunnelling, which was calculated again with the walls' scattering added to the modes' widths. Of the heat in those grains, tunnelling aside, half is carried below 295 cm⁻¹ and nine tenths below 638, and the lowest three branches carry 20%. With tunnelling, the conductivity within such a grain is 0.93 W/(m K) along a, 1.36 along b and 0.76 along c. Tunnelling isn't calculated again for the mean values without four-phonon scattering and with one isotope of each element, but is held at 0.76 W/(m K).", "By the fitted force constants, the lowest optical mode at Γ is 42 cm⁻¹, moving the atoms mostly along b, with 36% of its kinetic energy on O, 30% on As (17% on As1 and 12% on As2), 18% on Na and 15% on Al; and the lowest mode of the waves that double the cell, at q = (0, 0, 1/2), is 27 cm⁻¹, moving the atoms mostly along b, with 36% of its kinetic energy on As (18% on As1 and 18% on As2), 35% on O and 14% on Al. Under 40 cm⁻¹ the fit can be off by tens of cm⁻¹, and can hide a weak instability. A mode can be low because its atoms are heavy, so these shares needn't show which atom is held most loosely.", "At 600 K its phonons are strongly damped. Heat then also shifts their frequencies, which is left out, and can change the value by a third or more. The widths and the four-phonon share may be too high, and the conductivity too low, since the crystal has stiff bonds, with phonons up to 969 cm⁻¹, and where such bonds swing, as in a molecular ion, this method can overstate four-phonon scattering.", "A separate calculation of its harmonic spectrum, by frozen waves, found no imaginary mode at its own wavevectors."]}, "run_times": {"this_property": ["Drawing of randomly displaced supercells: 6 s on 4 vCPUs (Intel Xeon).", "r²SCAN single point, 40 runs: from 12 s (240 atoms, 1 k-point) to 2.7 min (300 atoms, 2 k-points) on 16 vCPUs, summing to 26 min.", "r²SCAN DFPT permittivity and Born charges with their ground state (60 atoms, 12 k-points, further k-points of its own for the field's response): 38 s on 16 vCPUs (AMD EPYC).", "phono3py and FourPhonon, phonon Boltzmann transport with three-phonon scattering and randomly sampled four-phonon processes, after a fit of force constants to given forces (60 atoms, 45 three-phonon q-points): 11 min on 16 vCPUs (AMD EPYC).", "Together these used 10 vCPU-hours."]}}